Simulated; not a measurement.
{"formula": "Ba2Ru2As2N", "space_group": "C2/m", "property": "orbital make-up of the electronic states", "method": {"name": "r²SCAN, with Löwdin's projections of the states", "program": "our DFT code", "known_error": "In our tests on 61 crystals, our DFT code and VASP agreed within 0.05 eV on a centre and 1 point on a share nine times in ten, but another choice of orbitals often changes a share by 10 to 60% of itself, and typically moves a centre by 0.1 eV, or by 0.3 for an early metal's d and 0.7 for a metal's p."}, "notes": ["Our DFT code projects the states on free atoms' orbitals, made orthogonal by Löwdin's method, and our own script averages over energy, so counts and shares are approximate.", "A shell's centre is the mean energy of the middle 80% of its filled states, over all its element's atoms, and its marks are the means around their 10% and 90% points. Its count includes its share of the bonds, so a formally empty shell has one too.", "What a shell has below the lowest energy that is counted, as in the 2s bands of N, O and F, is left out, so its count can be short.", "Energies are from the Fermi level, and states are counted down to −12 eV, or −17 for Ba 5p and As 4s. A shell may have gaps between its marks, so its centre is a mean and needn't be a level. Weight in a distant band can pull a mark far out, and the centre too.", "Densities of states are of both spins, and are converged to about 5%, except beside narrow peaks and in dips. Those at the Fermi level are averaged over about 0.1 eV, so beside a steep edge they take in its tail.", "The rest of the states lies in shells that aren't named, such as most elements' outer s, or in no orbital, as between the atoms. Most metals' empty p shells aren't projected on, so their neighbours' counts and shares take in part of that weight.", "The empty d shell of Ba is projected on for the shares, and not for the counts.", "The d shell of Ba is wide enough to take in part of the neighbours' states, so its weight at the Fermi level can be too high.", "These states are calculated without spin–orbit coupling, which would split Ba 5p."], "values": {"filled_shells": {"Ba 5p": {"electrons_per_atom": 6.0, "centre_eV": -13.77, "lower_mark_eV": -14.3, "upper_mark_eV": -12.7}, "Ru 4d": {"electrons_per_atom": 7.2, "centre_eV": -2.95, "lower_mark_eV": -5.7, "upper_mark_eV": -0.7}, "As 4s": {"electrons_per_atom": 1.7, "centre_eV": -11.44, "lower_mark_eV": -12.8, "upper_mark_eV": -8.2}, "As 4p": {"electrons_per_atom": 3.9, "centre_eV": -3.61, "lower_mark_eV": -5.0, "upper_mark_eV": -1.2}, "N 2p": {"electrons_per_atom": 4.0, "centre_eV": -5.01, "lower_mark_eV": -6.4, "upper_mark_eV": -2.1}}, "states_at_the_fermi_level_per_eV_per_atom": 0.46, "mean_states_per_eV_per_atom_in_ranges_from_the_fermi_level": {"−1.5 to 0 eV": 0.53, "−0.3 to 0 eV": 0.62, "0 to 0.3 eV": 0.4, "0 to 1.5 eV": 0.57}, "shares_at_the_fermi_level_percent": {"Ru 4d": 52, "Ba 5d": 16, "As 4p": 16, "N 2p": 9, "As 4s": 1, "the rest": 6}, "states_at_the_fermi_level_per_eV_per_atom_of_its_element": {"Ba 5d": 0.26, "Ru 4d": 0.84, "As 4s": 0.015, "As 4p": 0.25, "N 2p": 0.29}}, "structure": {"cell": {"a": 11.68, "b": 4.117, "c": 7.616, "beta": 123.3}, "sites": [["Ba", "4i", 0.4401, 0, 0.6852], ["Ru", "4i", 0.1785, 0, 0.057], ["As", "4i", 0.1962, 0, 0.7532], ["N", "2a", 0, 0, 0]], "relaxed_in": "r²SCAN", "starting_structure": "a calculated one from the Alexandria database"}, "ground_state": {"method": "r²SCAN", "program": "our DFT code", "energy_above_hull_meV_per_atom": 18, "magnetic_order": "none"}, "notes_on_the_results": {"notes": ["Within 1.5 eV of the Fermi level the density of states, per eV and atom and averaged over about 0.1 eV, is highest (0.80) at +1.45 eV. Within 1.5 eV of the Fermi level it is lowest (0.36) at −0.65 eV."]}, "run_times": {"this_property": ["Our DFT code, r²SCAN single point with density of states, 2 runs (7 atoms, 10×10×10 k-mesh, 18×18×18 k-mesh for the density of states): 62 s to 1.8 min each on 16 vCPUs (AMD EPYC).", "Of these, the runs added for the analysis of the shells (methods run: r²SCAN) used 17 vCPU-minutes.", "Of these, the runs added for the analysis of the Fermi level (methods run: r²SCAN) used 29 vCPU-minutes.", "A calculation may also rest on runs that weren't added for it."]}}